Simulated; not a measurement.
{"material": "amorphous SiO₂/largely crystalline HfO₂ with an oxide layer of B, at 10.9×10¹⁴ cations/cm²", "family": "thinner and thicker dipole layers between amorphous silica and largely crystalline hafnia", "design": {"dopant": "B", "codopant": null, "share": 50, "cations": 12}, "added_cations_1e14_per_cm2": {"B": 10.88}, "method": "Learned potentials made this structure. NEP89 quenched the two films, and PET-MAD relaxed them, and then, with every mass set to 25 u, melted the middle of the stack at 5000 K, held it at 3200 K for 4.5 ps, cooled it to 1400 K in 9 ps and then to 100 K, and relaxed it. r²SCAN at 500 eV (PAW, Γ point, dipole correction) then relaxed it for up to 12 steps, towards 0.12 eV/Å. Atoms tagged 0 stayed where the potentials put them, and those tagged 2 moved as one body. The undoped stacks' and crystalline oxides' values were calculated beforehand in the DFT code, with the same PAW files. A threshold shift is the vacuum step of a blank, which is the same stack with a layer of HfO₂, less this stack's. The blank's layer has as many cations as this one. What HSE06 adds to the blank is taken from a blank with eight. No cell was tested for whether bonds still join the silica to the hafnia.", "check_against_measurements": "At this dose the method failed its check. With La, Al and Y, mean shifts from the blank were 0.37 V off, where predicting no shift gives 0.29, though the three came out in the measured order. From the stack with no layer, which wasn't the check's zero, they were 0.20 V off. The measured values were interpolated or scaled from other doses, and the other elements and quantities are unchecked at this one. No measured shift was compared for B.", "limits": "There is no silicon channel, gate metal or fixed charge, and the layer was put at the interface by hand. The potentials have no explicit long-range electrostatics. PET-MAD's energies favour large dipoles more than r²SCAN's do, so it probably exaggerates differences between layers. The slab's free faces can set its gap. The melt's height is fixed by an assumed volume for each oxide, which the added thickness mostly repeats.", "note": "This is one small glass. Its step scatters from glass to glass by 0.6 to 1.2 V, depending on the layer, so only the mean of many is a prediction. A state's shares are as the DFT code divides it among the atoms, and another division would give other shares.", "zero_of_the_shifts": "The blank only adds HfO₂ to HfO₂, which should shift nothing, yet its vacuum step lies 0.41 ± 0.05 V from that of the stack with no layer, for an unknown cause. So the zero of these shifts is unsure by about that much, and those from the blank were mostly more negative than the measured ones. This layer's mean shift is negative from the blank and positive from the stack with no layer, so the calculation doesn't show which way it moves a threshold.", "threshold_shift_of_all_cells_V": {"mean": -0.184, "standard_error": 0.105, "cells": 127, "mean_from_the_stack_with_no_layer": 0.22}, "r2SCAN": {"vacuum_step_hafnia_less_silica_eV": -2.118, "slab_gap_eV": 4.014, "highest_filled_state_shares": {"O": 0.94, "Si": 0.01, "Hf": 0.01, "B": 0.03}, "lowest_empty_state_shares": {"O": 0.39, "Si": 0.0, "Hf": 0.61, "B": 0.0}, "threshold_shift_V": 1.088, "largest_force_left_eV_per_angstrom": 0.758, "dopants": {"B": {"effective_coordination_number": 2.97, "oxygen_bond_angstrom": 1.368, "share_of_its_oxygens_on_Si": 0.53, "share_of_its_oxygens_on_Hf": 0.3}}, "Si_O_Si_bridges": 39, "oxygens_on_one_Si": 18, "O_O_bonds": 0}, "structure_from_the_learned_potentials": {"cell_angstrom": [10.5, 10.5, 30.0], "elements": "O Si O Si O O Si Si O Si O Si O O O O Si O O O O Si Si O O O Si O O O O O Si O O O O Si O O O O Si O O Si Si Si O O O Si O O Si O O O O O O Si Si O O O O O Si Si Si Si O Hf O O Hf O O O Hf Hf O O O Hf O Hf O Hf O O Hf O O O O Hf O O O O O Hf Hf O O Hf Hf O O Hf Hf O Hf O O Hf O O O O O O O O Hf O Hf O Hf O O O O O O Hf O O O Hf Hf Hf O B O O O O O O B B O B B O O O B O B B O B O O O B O B O B", "tags": "001110000111110001010111100110010101011101101011111100110110000000000011112222222112121111212222121111112121222222222121111222211122121211112111111111111111111111111111111111", "positions_angstrom": [[10.264, 2.8, 5.466], [2.263, 7.018, 7.011], [5.323, 6.11, 14.543], [9.577, 9.794, 11.256], [4.61, 8.244, 13.014], [3.798, 2.827, 8.256], [10.419, 5.594, 7.506], [8.931, 3.667, 5.975], [3.517, 6.931, 6.008], [4.273, 7.318, 14.315], [4.786, 1.238, 10.224], [3.586, 2.178, 9.716], [6.694, 3.872, 14.079], [5.847, 9.412, 10.854], [2.628, 7.058, 8.591], [5.298, 7.05, 7.832], [6.586, 6.3, 8.424], [0.635, 10.154, 11.166], [7.691, 7.498, 8.489], [8.951, 6.719, 10.562], [1.378, 5.684, 6.828], [0.477, 0.262, 14.836], [5.359, 8.027, 11.589], [8.2, 4.955, 12.121], [2.288, 1.241, 9.894], [4.754, 1.205, 6.314], [3.985, 2.627, 6.651], [8.798, 0.695, 11.494], [1.535, 0.811, 13.726], [5.816, 10.239, 8.285], [1.142, 0.468, 6.097], [8.062, 8.972, 14.557], [9.658, 3.0, 8.537], [4.534, 4.498, 12.738], [2.437, 2.69, 6.103], [1.695, 6.712, 11.079], [10.167, 6.987, 8.283], [7.593, 6.075, 11.135], [3.079, 2.344, 12.879], [9.168, 2.461, 9.962], [7.506, 3.908, 5.189], [2.753, 9.077, 10.28], [5.922, 0.177, 9.833], [3.308, 9.922, 7.407], [7.735, 5.346, 15.956], [5.055, 7.336, 6.244], [1.689, 10.252, 9.959], [9.074, 7.636, 9.268], [6.654, 5.585, 9.89], [9.343, 4.392, 14.073], [9.219, 9.148, 9.802], [5.24, 4.539, 14.188], [1.452, 8.335, 6.503], [1.031, 9.946, 8.503], [2.824, 7.456, 10.152], [3.487, 3.509, 10.59], [5.306, 8.948, 6.021], [4.343, 7.163, 10.648], [6.675, 7.15, 11.916], [5.923, 6.235, 5.379], [10.247, 4.506, 8.689], [1.723, 9.815, 7.082], [6.281, 4.722, 5.95], [6.855, 5.044, 7.44], [4.933, 3.802, 6.022], [8.547, 2.899, 7.358], [9.44, 5.187, 6.285], [0.447, 2.175, 7.952], [0.943, 2.064, 6.382], [4.836, 10.209, 6.979], [3.238, 3.769, 12.145], [8.015, 4.095, 14.988], [1.135, 3.448, 17.214], [2.562, 6.257, 20.633], [0.756, 6.416, 24.748], [0.751, 8.858, 24.809], [9.505, 2.47, 24.386], [2.502, 6.465, 22.789], [4.251, 6.415, 24.746], [2.503, 1.218, 22.805], [2.502, 7.711, 24.378], [2.865, 0.533, 17.196], [9.328, 2.922, 19.153], [9.502, 9.19, 22.996], [4.513, 10.028, 17.046], [6.004, 2.47, 24.387], [4.059, 0.058, 21.195], [5.908, 1.069, 20.627], [9.079, 7.841, 18.0], [2.786, 1.793, 20.813], [5.999, 6.469, 22.788], [1.347, 7.277, 16.027], [0.755, 5.052, 23.271], [2.502, 3.936, 22.99], [7.753, 8.858, 24.811], [0.753, 3.614, 24.805], [1.825, 5.832, 18.783], [9.502, 7.714, 24.379], [4.519, 2.534, 20.462], [7.834, 7.873, 20.71], [6.234, 10.304, 19.151], [4.401, 3.733, 15.314], [2.78, 6.683, 14.226], [9.552, 6.754, 20.822], [4.253, 10.304, 23.287], [0.802, 0.095, 21.165], [9.505, 6.466, 22.792], [0.492, 4.152, 18.99], [7.754, 10.306, 23.289], [6.004, 3.94, 22.992], [7.754, 1.172, 24.764], [2.503, 2.468, 24.387], [0.753, 10.304, 23.288], [9.506, 3.936, 22.988], [7.756, 5.052, 23.268], [0.756, 1.171, 24.764], [4.251, 8.856, 24.807], [9.562, 1.269, 20.548], [4.254, 1.17, 24.762], [6.514, 6.822, 18.721], [1.046, 2.701, 20.31], [0.736, 5.299, 21.174], [1.795, 8.921, 18.179], [6.004, 9.194, 23.0], [7.756, 3.615, 24.802], [6.003, 1.222, 22.805], [6.002, 7.712, 24.378], [10.336, 5.347, 17.028], [7.876, 9.276, 19.228], [9.713, 1.282, 14.819], [4.252, 5.052, 23.27], [2.502, 9.191, 22.996], [7.742, 5.324, 21.186], [9.504, 1.217, 22.806], [4.36, 5.416, 21.043], [7.751, 6.418, 24.742], [6.533, 8.958, 16.334], [2.121, 9.353, 20.064], [3.467, 7.947, 20.386], [4.354, 8.259, 15.608], [4.252, 3.613, 24.803], [8.047, 5.919, 17.778], [0.622, 7.323, 17.84], [6.202, 6.358, 20.626], [7.864, 0.036, 21.168], [1.884, 6.333, 15.221], [1.168, 0.218, 16.26], [9.386, 0.023, 19.087], [3.805, 2.334, 17.187], [9.133, 8.832, 12.468], [1.618, 4.986, 15.414], [3.29, 1.573, 15.116], [8.582, 1.456, 15.547], [8.388, 1.437, 10.427], [7.256, 1.09, 9.797], [9.365, 5.04, 12.867], [9.207, 9.051, 13.813], [7.358, 4.2, 18.628], [7.467, 2.391, 20.277], [8.188, 2.723, 15.847], [7.499, 9.625, 15.614], [1.897, 4.627, 12.273], [2.621, 1.592, 13.891], [3.878, 2.635, 15.892], [9.547, 5.627, 19.238], [1.19, 5.733, 11.927], [10.43, 5.803, 12.46], [0.68, 7.834, 20.309], [10.414, 9.316, 14.382], [5.144, 9.086, 16.342], [2.565, 0.684, 19.162], [0.843, 4.56, 16.467], [7.8, 0.408, 15.995], [7.969, 3.235, 19.312]]}, "structure_after_r2SCAN": {"cell_angstrom": [10.5, 10.5, 30.0], "elements": "O Si O Si O O Si Si O Si O Si O O O O Si O O O O Si Si O O O Si O O O O O Si O O O O Si O O O O Si O O Si Si Si O O O Si O O Si O O O O O O Si Si O O O O O Si Si Si Si O Hf O O Hf O O O Hf Hf O O O Hf O Hf O Hf O O Hf O O O O Hf O O O O O Hf Hf O O Hf Hf O O Hf Hf O Hf O O Hf O O O O O O O O Hf O Hf O Hf O O O O O O Hf O O O Hf Hf Hf O B O O O O O O B B O B B O O O B O B B O B O O O B O B O B", "tags": "001110000111110001010111100110010101011101101011111100110110000000000011112222222112121111212222121111112121222222222121111222211122121211112111111111111111111111111111111111", "positions_angstrom": [[10.264, 2.8, 5.466], [2.263, 7.018, 7.011], [4.976, 6.611, 14.694], [9.656, 9.834, 11.352], [4.635, 8.562, 12.877], [3.798, 2.827, 8.256], [10.419, 5.594, 7.506], [8.931, 3.667, 5.975], [3.517, 6.931, 6.008], [4.21, 7.983, 14.315], [4.87, 1.289, 10.233], [3.654, 2.226, 9.75], [6.578, 4.543, 14.543], [5.958, 9.426, 10.773], [2.628, 7.058, 8.591], [5.298, 7.05, 7.832], [6.586, 6.3, 8.424], [0.683, 10.267, 11.159], [7.691, 7.498, 8.489], [8.906, 6.656, 10.566], [1.378, 5.684, 6.828], [0.564, 0.679, 15.197], [5.386, 8.107, 11.526], [8.167, 4.998, 12.223], [2.361, 1.273, 9.894], [4.754, 1.205, 6.314], [3.985, 2.627, 6.651], [8.81, 0.705, 11.51], [1.675, 1.009, 14.046], [5.816, 10.239, 8.285], [1.142, 0.468, 6.097], [8.031, 9.701, 14.496], [9.658, 3.0, 8.537], [4.571, 4.711, 12.904], [2.437, 2.69, 6.103], [1.67, 6.778, 11.06], [10.167, 6.987, 8.283], [7.543, 6.054, 11.168], [3.157, 2.528, 13.086], [9.22, 2.461, 9.975], [7.506, 3.908, 5.189], [2.765, 9.113, 10.256], [5.982, 0.218, 9.803], [3.308, 9.922, 7.407], [7.778, 5.884, 16.454], [5.055, 7.336, 6.244], [1.717, 10.301, 9.94], [9.076, 7.608, 9.303], [6.617, 5.588, 9.902], [9.196, 5.158, 14.335], [9.272, 9.074, 9.954], [5.054, 5.029, 14.424], [1.452, 8.335, 6.503], [1.031, 9.946, 8.503], [2.82, 7.495, 10.142], [3.592, 3.51, 10.721], [5.306, 8.948, 6.021], [4.338, 7.207, 10.651], [6.648, 7.17, 11.933], [5.923, 6.235, 5.379], [10.247, 4.506, 8.689], [1.723, 9.815, 7.082], [6.281, 4.722, 5.95], [6.855, 5.044, 7.44], [4.933, 3.802, 6.022], [8.547, 2.899, 7.358], [9.44, 5.187, 6.285], [0.447, 2.175, 7.952], [0.943, 2.064, 6.382], [4.836, 10.209, 6.979], [3.328, 3.904, 12.26], [7.967, 4.748, 15.33], [1.039, 4.546, 17.433], [3.146, 6.88, 21.141], [1.364, 7.188, 25.318], [1.358, 9.63, 25.38], [10.113, 3.242, 24.957], [3.109, 7.238, 23.36], [4.859, 7.187, 25.317], [3.11, 1.99, 23.376], [3.109, 8.484, 24.949], [2.972, 0.948, 17.583], [10.249, 3.647, 20.142], [10.11, 9.962, 23.567], [4.63, 10.478, 17.298], [6.612, 3.242, 24.958], [4.756, 0.761, 21.76], [6.527, 1.652, 21.133], [9.397, 8.595, 18.387], [3.511, 2.495, 21.237], [6.607, 7.242, 23.359], [1.959, 8.049, 16.599], [1.363, 5.825, 23.842], [3.11, 4.708, 23.56], [8.361, 9.63, 25.382], [1.361, 4.387, 25.376], [2.317, 6.681, 19.241], [10.11, 8.486, 24.95], [5.264, 3.173, 20.895], [8.38, 8.532, 21.239], [6.81, 10.915, 19.621], [4.168, 4.254, 15.539], [2.63, 7.647, 14.319], [10.105, 7.347, 21.33], [4.86, 11.077, 23.858], [1.39, 0.974, 21.713], [10.113, 7.238, 23.363], [1.221, 4.936, 19.373], [8.362, 11.078, 23.86], [6.612, 4.713, 23.563], [8.362, 1.945, 25.335], [3.111, 3.24, 24.958], [1.36, 11.077, 23.859], [10.114, 4.708, 23.558], [8.364, 5.824, 23.839], [1.364, 1.943, 25.334], [4.859, 9.628, 25.378], [10.003, 1.819, 21.189], [4.862, 1.942, 25.333], [7.054, 7.334, 19.278], [2.55, 4.077, 20.528], [1.286, 6.121, 21.744], [2.103, 9.722, 18.654], [6.612, 9.966, 23.57], [8.364, 4.387, 25.373], [6.611, 1.994, 23.376], [6.61, 8.484, 24.949], [10.366, 6.561, 17.08], [8.443, 9.872, 19.711], [9.943, 1.862, 15.106], [4.86, 5.824, 23.841], [3.11, 9.963, 23.567], [8.372, 5.981, 21.702], [10.112, 1.989, 23.377], [4.96, 6.162, 21.61], [8.359, 7.19, 25.313], [6.643, 9.595, 16.395], [2.458, 10.063, 20.543], [3.794, 8.666, 20.895], [4.535, 9.128, 15.392], [4.86, 4.385, 25.374], [8.529, 6.521, 18.134], [0.955, 8.082, 18.308], [6.826, 7.052, 21.187], [8.379, 0.679, 21.762], [2.0, 7.246, 15.483], [1.238, 0.684, 16.646], [9.948, 0.634, 19.673], [3.578, 2.898, 17.446], [9.426, 9.035, 12.737], [1.518, 5.945, 15.524], [3.358, 1.965, 15.405], [8.744, 2.066, 15.713], [8.438, 1.431, 10.42], [7.336, 1.084, 9.744], [9.303, 5.313, 12.983], [9.283, 9.501, 14.009], [8.337, 4.704, 19.016], [8.164, 2.965, 20.716], [8.328, 3.321, 16.008], [7.577, 10.276, 15.663], [1.994, 4.783, 12.343], [2.726, 1.85, 14.16], [3.736, 3.121, 16.146], [10.262, 6.444, 19.544], [1.2, 5.812, 11.942], [10.436, 5.823, 12.442], [0.936, 8.69, 20.744], [10.365, 9.76, 14.816], [5.271, 9.727, 16.376], [3.082, 1.329, 19.64], [0.774, 5.623, 16.626], [7.938, 1.017, 16.101], [8.834, 3.859, 19.911]]}, "run_times": ["melt and quench of 2 cells with the learned potential PET-MAD, 64 runs (174 atoms): 2,327 to 4,877 s each on 4 vCPUs (AMD EPYC, Intel Xeon).", "r²SCAN relaxation, 128 runs (174 atoms): 106 to 581 s each on 16 vCPUs (AMD EPYC, Intel Xeon).", "HSE06 single point, 4 runs (174 atoms): 406 to 969 s each on 16 vCPUs (AMD EPYC, Intel Xeon)."]}